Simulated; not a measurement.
{"formula": "Sr2GdSbO6", "space_group": "P2_1/c", "property": "Mössbauer parameters", "of": {"nucleus": "121Sb"}, "method": {"name": "r²SCAN", "program": "dft", "known_error": "In our tests its isomer shifts missed 16 measured ones by 0.5 mm/s on average, and its quadrupole couplings missed 83 measured ones of various elements, three of them Sb's, by 10% in the median."}, "notes": ["The parameters are for atoms at rest. Velocities are for the γ ray of 37.13 keV. The coupling is eQVzz, for the ground level's tabulated quadrupole moment Q of −543 mb (Stone, IAEA, INDC(NDS)-0833, 2021).", "The hyperfine field rests on the calculated magnetic order, leaves out its orbital and dipolar parts, and isn't given as a value. At Sb in Pd₂MnSb it was 15% too large (Phys. Rev. C 13, OSTI 7362589).", "The isomer shift is against InSb, from the density at the nucleus by a straight line that is fitted to the measured shifts of 16 sites. In our tests that line put InSb itself at +0.47 mm/s, and not at zero. How well it ranks similar crystals hasn't been tested.", "Spin–orbit coupling is left out, which can move the gradients at and beside Gd and Sb. In our tests it moved some heavy elements' by next to nothing, and Bi's in Bi₂Se₃ by over half.", "The gradients are those of the magnetic state, whose order, uneven filling of the orbitals or slight distortion can give a site a gradient or an asymmetry that the structure's symmetry forbids.", "Where the asymmetry is near 1, the signs and Vzz's axis say little.", "The remaining notes are on the crystal's structure and ground state.", "The gap in r²SCAN is typically 20 to 30% too narrow, by our tests.", "r²SCAN can choose the wrong magnetic order, or give one to a crystal that really has none."], "caution": "The crystal's structure or ground state is in some doubt; see the notes after the results.", "structure": {"cell": {"a": 5.841, "b": 5.915, "c": 10.124, "beta": 124.95}, "sites": [["Sr", "4e", 0.2594, 0.0367, 0.7504], ["Gd", "2a", 0, 0, 0], ["Sb", "2d", 0.5, 0, 0.5], ["O", "4e", 0.1863, 0.0241, 0.2674], ["O", "4e", 0.27, 0.6962, 0.0414], ["O", "4e", 0.3525, 0.2275, 0.0449]], "relaxed_in": "r²SCAN", "starting_structure": "a calculated one from the Open Quantum Materials Database"}, "values": {"sites": {"Sb": {"isomer_shift_mm_per_s": 8.25, "quadrupole_coupling_mm_per_s": -0.41, "Vzz_1e21_V_per_m2": 0.92, "asymmetry": 0.94, "Vzz_axis": "at 54° to its shortest bond (to O)", "contact_hyperfine_field_T": null}}}, "ground_state": {"method": "r²SCAN", "program": "dft", "energy_above_hull_meV_per_atom": 0, "magnetic_order": "antiferromagnetic", "kind_of_order_is_decided_in_this_method": false}, "notes_on_the_results": {"notes": ["At Sb the calculation gives a contact hyperfine field of size 1.1 T.", "By Löwdin's projections, Sb's valence shell holds 0.94 s and 1.79 p electrons, of which the p orbital along the axis of Vzz holds 0.59 electrons, and the two across it 0.60 each on average. These counts move charge from anions to cations, so they compare only between sites with like neighbours, and to about 0.03 electron. In our tests an imbalance of under 0.2 electron followed the gradient poorly. In a few test crystals an s electron was worth about −19 mm/s of shift, and a p electron +1.", "The remaining notes are on the crystal's structure and ground state.", "Learned potentials relaxed some other structures of this formula and put them higher, and DFT didn't calculate them, so one may still be lower.", "The magnetic order is undecided, since the lowest states are too close to rank with confidence.", "The gap depends on the order: in r²SCAN and on the same k-points, another state, with a net moment of 7.0 μB per formula unit, has a gap that is 0.17 eV narrower."]}, "run_times": {"this_property": ["r²SCAN single point with electric field gradients (20 atoms, 150 k-points, spin-polarised): 43 s on 16 vCPUs (AMD EPYC).", "r²SCAN single point (20 atoms, 150 k-points, spin-polarised): 65 s on 16 vCPUs (AMD EPYC).", "Together these used 29 vCPU-minutes."]}}